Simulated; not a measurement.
{"formula": "CsErZnTe3", "space_group": "Cmcm", "property": "relaxed structure and ground state", "method": {"name": "vdW-DF-cx", "program": "VASP 6.6.1", "in_general": "The crystal is relaxed with density functional theory in VASP, a plane-wave PAW code, using vdW-DF-cx, a nonlocal van der Waals functional, with spin. DFT starts from a learned potential's guess (PET-MAD or PET-OMat) where that lies near the starting structure, and from the starting structure too where the guess goes far. A few collinear magnetic orders are tried wherever a moment survives, and the relaxation keeps the starting symmetry unless such an order lowers it. All this is at 0 K, for perfectly ordered crystals, without zero-point energy, spin–orbit coupling or a Hubbard U. VASP gives the energies, forces and stresses, and our own optimiser moves the atoms and the cell, with the stress corrected for the finite cutoff.", "caveats": ["Holding 4f in the core can leave false steps in formation energy against La and Lu, which keep it in the valence. We haven't measured them in vdW-DF-cx. A frozen 4f shell overstates the lanthanides' contraction. In our r²SCAN tests against measured cells, insulators' volumes were typically 2% too large with Pr or Nd and 1 to 2% too small with Dy to Tm, against 0.5% too large with Y, La or Lu.", "Spin–orbit coupling, which is left out, may narrow this gap. In our tests on 257 tellurides, pooled over methods from PBE and r²SCAN to hybrids and G₀W₀, it took 0.2 eV off the gap in the median, and up to 0.6.", "Our PAW files hold the 4f electrons of Er in the core, as those of a trivalent ion, so its 4f moments and levels are left out unless a method treats that shell by name."]}, "notes": ["Er is calculated as trivalent, with its 4f electrons held in the core, so their moment and levels are left out.", "Holding 4f in the core can leave false steps in formation energy against La and Lu, which keep it in the valence. We haven't measured them in vdW-DF-cx. A frozen 4f shell overstates the lanthanides' contraction. In our r²SCAN tests against measured cells, insulators' volumes were typically 2% too large with Pr or Nd and 1 to 2% too small with Dy to Tm, against 0.5% too large with Y, La or Lu."], "structure": {"cell": {"a": 4.337, "b": 16.647, "c": 11.461}, "sites": [["Cs", "4c", 0, 0.2534, 0.25], ["Er", "4a", 0, 0, 0], ["Zn", "4c", 0, 0.5396, 0.25], ["Te", "4c", 0, 0.9397, 0.25], ["Te", "8f", 0, 0.3768, 0.554]], "relaxed_in": "vdW-DF-cx", "starting_structure": "a measured one from the Crystallography Open Database", "before_relaxation": {"space_group": "Cmcm", "cell": {"a": 4.36, "b": 16.706, "c": 11.534}, "sites": [["Cs", "4c", 0, 0.2552, 0.25], ["Er", "4a", 0, 0, 0], ["Zn", "4c", 0, 0.5398, 0.25], ["Te", "4c", 0, 0.9412, 0.25], ["Te", "8f", 0, 0.3779, 0.5552]]}}, "values": {"volume_Å3_per_atom": 34.47, "density_g_per_cm3": 6.01, "formation_energy_eV_per_atom": -1.091, "band_gap_eV": 1.29, "least_direct_gap_eV": 1.29, "magnetic_order_without_4f_moments": "none"}, "measured": ["Measured at 153 K: a = 4.360 Å, b = 16.706 Å and c = 11.534 Å (Yao et al., Inorganic Chemistry, 2004; COD 4312036). The relaxed volume is 1.5% smaller. In the measured cell, the relaxed fractional coordinates put every atom within 0.03 Å of its measured place."], "notes_on_the_results": {"notes": ["Relaxed CsErZnTe₃: space group Cmcm, 12 atoms in the primitive cell, 34.47 Å³ per atom, 6.01 g/cm³", "Neighbours: Cs has 8 Te (2 at 3.78, 4 at 3.80 and 2 at 4.04 Å). Er has 6 Te (2 at 3.04 and 4 at 3.05 Å) [ErTe₆ octahedron]. Zn has 4 Te (2 at 2.64 and 2 at 2.73 Å) [ZnTe₄ tetrahedron, angles 105 to 116°]. Te1 has 2 Zn at 2.73 Å (105° apart), 2 Er at 3.04 Å and 2 Cs at 3.78 Å. Te2 has 1 Zn at 2.64 Å, 2 Er at 3.05 Å and 3 Cs (2 at 3.80 and 1 at 4.04 Å). The shortest Er–Zn distance is 3.65 Å.", "Formation energy: −1.091 eV per atom, from bcc Cs (space group Im-3m), hcp Er (space group P6_3/mmc), hcp Zn (space group P6_3/mmc) and trigonal Te (space group P3_121).", "Magnetism: no moments survive from a start with parallel spins. Er's 4f moment is left out, since its 4f electrons are held in the core.", "Band gap (vdW-DF-cx): 1.29 eV, direct, at Γ. Spin–orbit coupling, which is left out, may narrow this gap. In our tests on 257 tellurides, pooled over methods from PBE and r²SCAN to hybrids and G₀W₀, it took 0.2 eV off the gap in the median, and up to 0.6."]}, "run_times": {"this_calculation": ["VASP, vdW-DF-cx single point, 2 runs (12 atoms): 83 s (20 k-points, spin-polarised, light settings) and 1.7 min (81 k-points) on 16 vCPUs.", "The learned potential PET-OMat, finite-difference Hessian to precondition DFT's relaxation (12 atoms): 11 s on 4 vCPUs (Intel Xeon).", "VASP, vdW-DF-cx relaxation (12 atoms, 20 k-points, 4 steps): 3.6 min on 16 vCPUs (Intel Xeon).", "VASP, vdW-DF-cx single point with band energies (12 atoms, 24 k-points, bands at 57 k-points): 2.4 min on 16 vCPUs (Intel Xeon).", "Together these used 2.4 vCPU-hours."]}}